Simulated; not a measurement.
{"subject": "A step of wet etching: the Si–N bond of Si(OSi(OH)₃)(OH)₂–NHSiH₃, attacked in water by H₂PO₄⁻, with 3 further water molecules", "context": "The cluster is a free molecule that stands for one site of nitride with silica on it, with no lattice to hold it. The etchant is met in hot phosphoric acid. Clusters and etchants are crossed systematically, so this needn't be a workable etch, and one step's rate isn't a film's etch rate.", "cluster_smiles": "O[Si](O)(O)O[Si:1](O)(O)[NH:2][SiH3]", "etchant_smiles": "[O-:3]P(O)(O)=O", "numbered_atoms": "1 is the centre, 2 leaves it, and 3 or an atom like it attacks. Protons on N, O, S and halogens are free to move, so the names are of the starting forms.", "total_charge": -1, "method": {"search": "A learned potential (OrbMol-v2), with a correction for the solvent that we fitted to DFT, searched at random for the complexes, intermediates and saddles, with protons passing directly or by way of the other molecules. It kept only paths on which the named etchant breaks the named bond, though a water may bind the centre too, and which leave the cluster's other bonds whole. So an attack by another of the molecules, on another bond or on a capping group may be faster. Most of that search ran on a quicker network that we taught to copy the potential, which then refined the lowest. All structures are closed shells, so no path by way of radicals, or of the solid's own electrons and holes, was searched.", "structures_and_vibrations": "B3LYP-D4 in PySCF, in a C-PCM continuum of water with SMD's radii (but at least 2 Å for metals), then converged the lowest candidates, followed each saddle downhill to both its ends by relaxations in short steps, and gave the vibrations, by differences of its forces. Its basis is def2-SVP on H to F, and def2-TZVP on heavier atoms without the main groups' f functions, with diffuse functions on N, chalcogens and halogens. Every structure, vibration and energy here is from DFT or beyond. ", "energies": "Final energies are single points by PySCF, in the def2-TZVPD basis with density fitting, in SMD's continuum of water at 25 °C, with SMD18's radii for Br and I and at least 2 Å for each metal. Elements past Kr have def2's scalar-relativistic core potentials, and there is no other relativity, no spin–orbit coupling and no counterpoise correction. The second continuum is C-PCM, with 1.2 times the van der Waals radii (1.32 Å for H, and at least 2.4 Å for metals) and no surface tensions. The values in a vacuum are on the same structures. There most ions with two or more negative charges don't bind their last electrons, which only the basis holds in. CCSD(T) is a composite estimate of its basis limit in a vacuum, with ωB97M-V's solvation energy added: Hartree–Fock in quadruple zeta, MP2's correlation extrapolated from triple and quadruple zeta (both by PySCF), and Psi4's DLPNO-CCSD(T) less its local MP2 in triple zeta, with its normal cut-offs, but for a tight one on pairs and looser ones on triples. The bases are jun-cc-pV(n+d)Z for H, B to F and Al to Cl, cc-pwCVnZ for the d block, and aug-cc-pwCVnZ less its highest diffuse shell for the heavier p block, with core potentials from Cu on. The d block's outer cores and the heavier p block's d shells are correlated, and other cores are frozen. On 14 small reactions of ours, the local approximation was 0.014 eV (0.6% of their mean size) from canonical CCSD(T) on average, and at most 0.04 eV (3%), and bound every complex a little too weakly.", "charges_and_bond_orders": "Charges, Wiberg's bond orders (both in intrinsic atomic orbitals) and frontier levels are ωB97M-V's in SMD. Atoms are numbered by their lines in that point's own structure, and angles are in degrees.", "free_energies": "A free energy adds to each method's energy the zero-point and thermal terms of a rigid rotor and harmonic oscillator, with Grimme's free-rotor entropy for soft modes, at 1 mol/L. Each state is the lowest arrangement that was found for it, with no symmetry number or entropy of conformers, so values are for one bond. Changes of conformer and of hydrogen bonds, the moves of protons away from an intermediate's centre or within the reactants' and products' complexes, and a metal's uptake of water are all taken to be fast.", "barriers_and_rates": "The barrier is the largest rise in free energy along the path, from the separate reactants, their complex, or any intermediate that is reached before that rise's top. B3LYP-D4, with estimated thermal terms, judges which minima off the path are so reached. But where such a minimum seemed deep enough to raise the barrier, and its way in lay within about 30 kJ/mol of that top, ωB97M-V at 25 °C settles it for all methods. Every method's barrier is along the path that is lowest by ωB97M-V, which needn't be its own lowest. Rates are Eyring's, with no tunnelling or recrossing. The continuum is that of pure water at 25 °C at every temperature, which is a rough stand-in for a hot or concentrated bath, and its own entropy is counted in the energy. Bringing molecules together costs a gas's entropy here, so a barrier from the separate reactants probably grows too fast with temperature, by roughly 15 kJ/mol in 100 K, and these rates give no reliable activation energy."}, "known_errors": "These calculations missed their check against measurements, in every method. On 31 measured rates of molecules in water, ωB97M-V's barriers are 13 kJ/mol (17%) off on average, which is over a hundredfold in rate. It orders 49 of 53 clearly different pairs of molecules' rates rightly, but its differences are about as far off as the measured ones are large. Against 19 etch rates of Si, Ge and their compounds, each taken as one site's barrier, it's 27 kJ/mol (30%) off, and orders only 16 of 21 clear pairs rightly, so it doesn't predict selectivities. Its 22 activation energies are 30 kJ/mol (51%) too low on average. No molecule tested an oxidation, fluoride's attack on Si, or any bond of Si or Ge but Si–O, and nothing tested HfO₂, ZrO₂, a low-k film or any III–V compound but AlN. For Si–N bonds, ωB97M-V's barriers are 38 kJ/mol (40%) too low on average against six etch rates of silicon nitride, and they wrongly make it faster than silica in dilute HF. In our own tests, three new searches in place of the one, with an earlier and less thorough way of following them up, moved 102 barriers by 4 kJ/mol (6%) on average, 13 of them by over 10, and by at most 26. Converging and vibrating the structures again in a triple-zeta basis on every atom moved 21 smaller cases' barriers by 1.2 kJ/mol (1.4%) on average, and by at most 4. The forces leave out the grid's response. Adding it, on a finer grid, moved 34 structures' free energies by 0.3 kJ/mol on average (0.4% of a typical barrier), and by at most 3.", "separate_reactants": {"about": "The zero of every level is the cluster alone at 1 mol/L, and the etchant together with its waters at 1 mol/L, each in the continuum.", "cluster": {"centre": "Si6", "centre's_charge": 1.92, "centre's_neighbours": [{"atoms": "Si6–N9", "group": "NH(Si), which leaves", "length_ang": 1.702, "bond_order": 0.79, "charge": -1.21, "hydrogen_bonds_accepted": 0}, {"atoms": "Si6–O5", "group": "O(Si)", "length_ang": 1.635, "bond_order": 0.68, "charge": -1.02, "hydrogen_bonds_accepted": 0, "angle_from_the_leaving_atom": 104}, {"atoms": "Si6–O7", "group": "OH", "length_ang": 1.637, "bond_order": 0.76, "charge": -0.91, "hydrogen_bonds_accepted": 0, "angle_from_the_leaving_atom": 115}, {"atoms": "Si6–O8", "group": "OH", "length_ang": 1.64, "bond_order": 0.75, "charge": -0.91, "hydrogen_bonds_accepted": 0, "angle_from_the_leaving_atom": 115}], "highest_filled_eV": -9.941, "lowest_empty_eV": 0.56, "imaginary_modes_counted_as_real_per_cm": ["16i"]}, "etchant_with_its_waters": {"molecules": "H₂PO₄⁻ + 3 H₂O", "highest_filled_eV": -10.132}}, "mechanism": "associative: the centre takes a new group, and the bond breaks afterwards", "lowest_path_found": [{"point": "the reactants' complex", "molecules": "Si₃H₉NO₆ + H₂PO₄⁻ + 3 H₂O", "free_energy_at_25_C_kJ_per_mol": {"ωB97M-V": -8.7, "PBE0-D3(BJ)": -15.8, "r²SCAN-D4": -20.3, "LC-ωPBE-D3(BJ)": -8.6, "ωB97M-V in C-PCM": -19.9}, "energy_without_thermal_terms_by_ωB97M-V_kJ_per_mol": -82.1, "centre": "Si6", "centre's_charge": 1.89, "centre's_neighbours": [{"atoms": "Si6–N9", "group": "NH(Si), which leaves", "length_ang": 1.704, "bond_order": 0.78, "charge": -1.2, "hydrogen_bonds_accepted": 0}, {"atoms": "Si6–O5", "group": "O(Si)", "length_ang": 1.637, "bond_order": 0.69, "charge": -1.02, "hydrogen_bonds_accepted": 0, "angle_from_the_leaving_atom": 105}, {"atoms": "Si6–O7", "group": "OH", "length_ang": 1.641, "bond_order": 0.75, "charge": -0.92, "hydrogen_bonds_accepted": 1, "angle_from_the_leaving_atom": 112}, {"atoms": "Si6–O8", "group": "OH", "length_ang": 1.637, "bond_order": 0.77, "charge": -0.94, "hydrogen_bonds_accepted": 0, "angle_from_the_leaving_atom": 111}]}, {"point": "saddle 1", "what": "Between the two ends of its descents, Si6–O14 forms.", "unstable_mode_per_cm": "66i", "that_mode_mostly_changes": ["Si6–O14"], "free_energy_at_25_C_kJ_per_mol": {"ωB97M-V": 38.0, "PBE0-D3(BJ)": 31.4, "r²SCAN-D4": 23.1, "LC-ωPBE-D3(BJ)": 36.3, "ωB97M-V in C-PCM": 36.3}, "energy_without_thermal_terms_by_ωB97M-V_kJ_per_mol": -47.0, "centre": "Si6", "centre's_charge": 1.88, "centre's_neighbours": [{"atoms": "Si6–N9", "group": "NH₂(Si), which leaves", "length_ang": 1.879, "bond_order": 0.5, "charge": -0.94, "hydrogen_bonds_accepted": 0}, {"atoms": "Si6–O5", "group": "O(Si)", "length_ang": 1.627, "bond_order": 0.71, "charge": -1.02, "hydrogen_bonds_accepted": 0, "angle_from_the_leaving_atom": 96}, {"atoms": "Si6–O7", "group": "OH", "length_ang": 1.613, "bond_order": 0.82, "charge": -0.93, "hydrogen_bonds_accepted": 0, "angle_from_the_leaving_atom": 97}, {"atoms": "Si6–O8", "group": "OH", "length_ang": 1.612, "bond_order": 0.82, "charge": -0.92, "hydrogen_bonds_accepted": 0, "angle_from_the_leaving_atom": 97}, {"atoms": "Si6–O14", "group": "O(P)", "length_ang": 2.536, "bond_order": 0.15, "charge": -1.04, "hydrogen_bonds_accepted": 1, "angle_from_the_leaving_atom": 177}], "other_imaginary_modes_counted_as_real_per_cm": ["40i"]}, {"point": "intermediate 1", "what": "an adduct", "molecules": "Si₃H₁₁PNO₁₀⁻ + 3 H₂O", "free_energy_at_25_C_kJ_per_mol": {"ωB97M-V": -13.1, "PBE0-D3(BJ)": -11.2, "r²SCAN-D4": -18.0, "LC-ωPBE-D3(BJ)": -14.8, "ωB97M-V in C-PCM": -17.4}, "energy_without_thermal_terms_by_ωB97M-V_kJ_per_mol": -99.5, "centre": "Si6", "centre's_charge": 1.85, "centre's_neighbours": [{"atoms": "Si6–N9", "group": "NH₂(Si), which leaves", "length_ang": 2.004, "bond_order": 0.4, "charge": -0.94, "hydrogen_bonds_accepted": 0}, {"atoms": "Si6–O5", "group": "O(Si)", "length_ang": 1.672, "bond_order": 0.64, "charge": -1.02, "hydrogen_bonds_accepted": 0, "angle_from_the_leaving_atom": 86}, {"atoms": "Si6–O7", "group": "OH", "length_ang": 1.661, "bond_order": 0.73, "charge": -0.93, "hydrogen_bonds_accepted": 0, "angle_from_the_leaving_atom": 87}, {"atoms": "Si6–O8", "group": "OH", "length_ang": 1.661, "bond_order": 0.73, "charge": -0.93, "hydrogen_bonds_accepted": 0, "angle_from_the_leaving_atom": 86}, {"atoms": "Si6–O14", "group": "O(P)", "length_ang": 1.755, "bond_order": 0.54, "charge": -0.99, "hydrogen_bonds_accepted": 0, "angle_from_the_leaving_atom": 177}]}, {"point": "saddle 2", "what": "Between the two ends of its descents, Si6–N9 breaks.", "unstable_mode_per_cm": "142i", "that_mode_mostly_changes": ["Si6–N9"], "free_energy_at_25_C_kJ_per_mol": {"ωB97M-V": -2.2, "PBE0-D3(BJ)": -1.8, "r²SCAN-D4": -8.6, "LC-ωPBE-D3(BJ)": 0.0, "ωB97M-V in C-PCM": -8.5}, "energy_without_thermal_terms_by_ωB97M-V_kJ_per_mol": -79.1, "centre": "Si6", "centre's_charge": 1.9, "centre's_neighbours": [{"atoms": "Si6–N9", "group": "NH₂(Si), which leaves", "length_ang": 2.482, "bond_order": 0.17, "charge": -0.98, "hydrogen_bonds_accepted": 0}, {"atoms": "Si6–O5", "group": "O(Si)", "length_ang": 1.633, "bond_order": 0.69, "charge": -1.02, "hydrogen_bonds_accepted": 0, "angle_from_the_leaving_atom": 82}, {"atoms": "Si6–O7", "group": "OH", "length_ang": 1.649, "bond_order": 0.74, "charge": -0.91, "hydrogen_bonds_accepted": 0, "angle_from_the_leaving_atom": 78}, {"atoms": "Si6–O8", "group": "OH", "length_ang": 1.632, "bond_order": 0.78, "charge": -0.93, "hydrogen_bonds_accepted": 0, "angle_from_the_leaving_atom": 78}, {"atoms": "Si6–O14", "group": "O(P)", "length_ang": 1.693, "bond_order": 0.62, "charge": -0.99, "hydrogen_bonds_accepted": 0, "angle_from_the_leaving_atom": 175}]}, {"point": "the products' complex", "molecules": "Si₂H₆PO₁₀⁻ + SiH₅N + 3 H₂O", "free_energy_at_25_C_kJ_per_mol": {"ωB97M-V": -42.6, "PBE0-D3(BJ)": -51.4, "r²SCAN-D4": -56.2, "LC-ωPBE-D3(BJ)": -44.2, "ωB97M-V in C-PCM": -52.0}, "energy_without_thermal_terms_by_ωB97M-V_kJ_per_mol": -116.1, "centre": "Si6", "centre's_charge": 1.94, "centre's_neighbours": [{"atoms": "Si6–N9", "group": "NH₂(Si), which leaves", "length_ang": 3.525, "bond_order": 0, "charge": -1.0, "hydrogen_bonds_accepted": 1}, {"atoms": "Si6–O5", "group": "O(Si)", "length_ang": 1.627, "bond_order": 0.72, "charge": -1.02, "hydrogen_bonds_accepted": 0}, {"atoms": "Si6–O7", "group": "OH", "length_ang": 1.615, "bond_order": 0.81, "charge": -0.93, "hydrogen_bonds_accepted": 0}, {"atoms": "Si6–O8", "group": "OH", "length_ang": 1.629, "bond_order": 0.77, "charge": -0.91, "hydrogen_bonds_accepted": 1}, {"atoms": "Si6–O11", "group": "O(P)", "length_ang": 1.655, "bond_order": 0.66, "charge": -0.99, "hydrogen_bonds_accepted": 0}]}], "barrier": {"at_25_C_kJ_per_mol": {"ωB97M-V": 46.6, "PBE0-D3(BJ)": 47.2, "r²SCAN-D4": 43.4, "LC-ωPBE-D3(BJ)": 44.8, "ωB97M-V in C-PCM": 56.2}, "range_over_the_methods_kJ_per_mol": 12.8, "that_range_as_percent_of_ωB97M-V's_barrier": 27, "by_ωB97M-V_it_runs": "from the reactants' complex to saddle 1", "its_parts_by_ωB97M-V_kJ_per_mol": {"energy_in_a_vacuum": 139.4, "the_continuum": -104.3, "zero_point_energy": 4.8, "thermal_enthalpy": -5.8, "minus_T_times_entropy": 12.5}, "the_same_rise_by_the_structures'_B3LYP-D4_kJ_per_mol": 44.5}, "rates": [{"celsius": 25, "barrier_by_ωB97M-V_kJ_per_mol": 46.6, "log10_of_the_rate_per_second_with_1_mol_per_L_of_etchant": {"ωB97M-V": 4.6, "PBE0-D3(BJ)": 4.5, "r²SCAN-D4": 5.2, "LC-ωPBE-D3(BJ)": 4.9, "ωB97M-V in C-PCM": 3.0}, "log10_of_the_dilute_rate_constant_from_the_separate_reactants_by_ωB97M-V_L_per_mol_s": 6.1}, {"celsius": 80, "barrier_by_ωB97M-V_kJ_per_mol": 51.6, "log10_of_the_rate_per_second_with_1_mol_per_L_of_etchant": {"ωB97M-V": 5.2, "PBE0-D3(BJ)": 5.6, "r²SCAN-D4": 6.2, "LC-ωPBE-D3(BJ)": 5.5, "ωB97M-V in C-PCM": 4.3}}, {"celsius": 160, "barrier_by_ωB97M-V_kJ_per_mol": 71.6, "log10_of_the_rate_per_second_with_1_mol_per_L_of_etchant": {"ωB97M-V": 4.3, "PBE0-D3(BJ)": 5.1, "r²SCAN-D4": 6.1, "LC-ωPBE-D3(BJ)": 4.5, "ωB97M-V in C-PCM": 4.5}}], "net_reaction": {"about": "That bond's reaction with the neutral reagent, between separate molecules in the continuum with no explicit water, each at 1 mol/L but for water, which is pure. Against eight measured equilibria, ωB97M-V's net reactions are 28 kJ/mol (109%) too favourable for the four in which HF replaces a borate's OH, and 6 (47%) off on average for the rest.", "smiles": "O=P(O)(O)O + O[Si](O)(O)O[Si](O)(O)N[SiH3] >> N[SiH3] + O=P(O)(O)O[Si](O)(O)O[Si](O)(O)O", "free_energy_at_25_C_kJ_per_mol": {"ωB97M-V": -38.6, "PBE0-D3(BJ)": -38.9, "r²SCAN-D4": -43.3, "LC-ωPBE-D3(BJ)": -36.8, "CCSD(T)": -38.4, "ωB97M-V in C-PCM": -47.7}, "energy_without_thermal_terms_by_ωB97M-V_kJ_per_mol": -49.4}, "other_saddles_or_held_points": {"about": "These are the structures' own B3LYP-D4 energies, with no thermal terms, above the reactants' complex. None is on the paths above.", "list": [{"between": ["the products' complex", "an adduct"], "is_a_saddle": true, "energy_kJ_per_mol": 52.9, "changing_bonds_ang": ["Si–N 2.46"]}, {"between": ["intermediate 1", "an adduct"], "is_a_saddle": true, "energy_kJ_per_mol": 53.7, "changing_bonds_ang": ["O–H 1.16", "O–H 1.26"]}, {"between": ["the reactants' complex", "an adduct"], "is_a_saddle": true, "energy_kJ_per_mol": 56.0, "changing_bonds_ang": ["Si–O 2.20"]}, {"between": ["the reactants' complex", "an adduct"], "is_a_saddle": true, "energy_kJ_per_mol": 58.2, "changing_bonds_ang": ["Si–O 2.35"]}]}, "starts_in_the_search": 10293, "series": ["Si(OH)₂R–NHSiH₃, in which what changes is the group R on the centre", "Si(OSi(OH)₃)(OH)₂–NHSiH₃ with each etchant"], "structures_ang": {"the separate cluster": ["O -2.575 -1.842 -0.080", "Si -1.360 -1.075 -0.852", "O -0.640 -1.980 -2.007", "O -1.985 0.238 -1.595", "O -0.277 -0.688 0.290", "Si 0.190 0.273 1.528", "O 0.645 -0.624 2.820", "O -1.072 1.108 2.158", "N 1.421 1.245 0.867", "Si 2.025 1.239 -0.762", "H -3.312 -2.202 -0.596", "H -0.121 -2.755 -1.745", "H -1.404 0.783 -2.149", "H 1.427 -1.189 2.734", "H -1.462 1.815 1.622", "H 1.875 1.906 1.500", "H 2.972 2.371 -0.892", "H 2.731 -0.025 -1.098", "H 0.921 1.402 -1.743"], "the reactants' complex": ["O 1.399 -1.735 -0.392", "Si 0.618 -1.678 1.050", "O 1.349 -0.721 2.142", "O 0.650 -3.177 1.699", "O -0.908 -1.162 0.810", "Si -1.999 -0.235 0.015", "O -2.180 1.187 0.812", "O -1.494 0.059 -1.514", "N -3.437 -1.150 0.032", "Si -3.612 -2.829 0.429", "O 3.141 1.328 -0.207", "P 1.894 1.794 -1.069", "O 1.125 0.605 -1.589", "O 2.498 2.492 -2.388", "O 1.158 2.813 -0.244", "O -1.461 3.395 -0.489", "O 4.091 -1.098 -0.556", "O 0.310 1.750 2.165", "H 1.312 -0.898 -0.932", "H 1.012 0.218 2.198", "H 0.402 -3.929 1.142", "H -1.986 2.023 0.298", "H -0.553 0.365 -1.611", "H -4.300 -0.660 -0.207", "H -3.406 -3.101 1.876", "H -2.637 -3.662 -0.319", "H -4.991 -3.237 0.064", "H 3.540 0.429 -0.427", "H 2.974 3.321 -2.212", "H -0.484 3.219 -0.490", "H -1.723 3.380 -1.422", "H 3.218 -1.549 -0.501", "H 4.431 -1.306 -1.439", "H -0.619 1.563 1.921", "H 0.669 2.185 1.355"], "saddle 1": ["O -2.498 -1.175 -0.149", "Si -1.248 -1.421 -1.156", "O -1.043 -0.215 -2.239", "O -1.599 -2.843 -1.877", "O 0.162 -1.556 -0.323", "Si 1.249 -0.793 0.617", "O 0.672 0.181 1.766", "O 2.738 -0.608 0.028", "N 1.609 -2.267 1.725", "Si 0.182 -3.311 2.211", "O 1.771 3.355 -0.349", "P 0.493 2.542 -0.425", "O -0.259 2.451 0.918", "O 0.728 1.121 -0.963", "O -0.449 3.328 -1.473", "O -2.770 1.997 -1.916", "O -2.677 1.338 0.784", "O 3.838 1.709 -0.629", "H -2.587 -0.272 0.261", "H -0.326 0.413 -1.881", "H -0.966 -3.213 -2.509", "H 0.280 1.079 1.511", "H 3.091 0.280 -0.279", "H 2.096 -1.926 2.566", "H -0.093 -4.198 1.069", "H 0.619 -4.065 3.403", "H -0.931 -2.397 2.515", "H -1.784 1.777 0.899", "H 2.310 -2.860 1.256", "H -2.322 1.171 -2.197", "H -2.966 1.831 -0.968", "H -3.200 1.558 1.569", "H -1.323 2.879 -1.649", "H 4.113 1.734 -1.557", "H 3.092 2.375 -0.557"], "intermediate 1": ["O -1.976 1.182 -1.475", "Si -1.427 -0.358 -1.591", "O -0.258 -0.438 -2.716", "O -2.696 -1.255 -2.124", "O -0.955 -0.952 -0.148", "Si 0.127 -0.519 1.050", "O -0.476 0.244 2.396", "O 1.667 -1.143 1.025", "N -0.400 -2.241 1.931", "Si -0.658 -3.630 0.813", "O 2.022 3.001 0.477", "P 0.612 2.490 0.362", "O -0.343 2.869 1.482", "O 0.601 0.937 0.193", "O 0.038 3.016 -1.048", "O 2.326 0.250 -2.520", "O -2.893 2.160 0.820", "O 3.470 0.748 -0.057", "H -2.426 1.471 -0.629", "H 0.675 -0.143 -2.539", "H -2.579 -2.214 -2.189", "H -0.483 1.224 2.309", "H 2.337 -0.529 0.655", "H -1.265 -2.056 2.452", "H -0.452 -4.868 1.601", "H -2.047 -3.577 0.323", "H 0.330 -3.568 -0.279", "H -2.002 2.466 1.134", "H 0.298 -2.463 2.649", "H 2.758 0.429 -1.650", "H 2.469 1.056 -3.038", "H -3.160 1.476 1.453", "H -0.726 2.465 -1.348", "H 4.428 0.845 0.046", "H 3.067 1.624 0.179"], "saddle 2": ["O -1.676 1.030 -1.925", "Si -1.247 -0.523 -1.633", "O -0.022 -1.035 -2.582", "O -2.593 -1.383 -1.972", "O -0.835 -0.693 -0.066", "Si 0.282 -0.391 1.087", "O -0.254 -0.616 2.630", "O 1.823 -0.791 0.726", "N 0.229 -2.866 1.272", "Si -1.354 -3.595 1.111", "O 1.917 3.214 0.706", "P 0.599 2.626 0.293", "O -0.559 3.605 0.784", "O 0.326 1.300 1.106", "O 0.438 2.359 -1.193", "O 2.125 0.608 -2.370", "O -2.921 2.566 0.080", "O 3.642 1.151 0.212", "H -2.640 1.947 -0.631", "H 0.839 -0.541 -2.514", "H -2.571 -2.346 -1.875", "H -0.426 0.214 3.100", "H 2.474 -0.056 0.583", "H 0.684 -3.017 2.174", "H -1.413 -4.964 1.690", "H -2.364 -2.761 1.801", "H -1.662 -3.689 -0.335", "H -1.474 3.262 0.553", "H 0.890 -3.158 0.549", "H 2.802 0.446 -1.692", "H 1.573 1.329 -1.970", "H -3.261 1.996 0.787", "H -0.912 1.655 -1.728", "H 4.401 1.136 0.814", "H 3.141 1.980 0.428"], "the products' complex": ["O 1.386 -2.926 -2.380", "Si 0.563 -1.659 -1.756", "O -0.886 -2.275 -1.348", "O 0.457 -0.450 -2.844", "O 1.345 -1.103 -0.425", "Si 1.190 -0.132 0.871", "O 0.933 -0.961 2.233", "O 2.534 0.770 1.060", "N -1.290 -2.470 1.768", "Si -2.744 -1.645 2.282", "O -0.126 0.837 0.610", "P -0.559 1.974 -0.436", "O -2.013 1.808 -0.747", "O -0.383 3.325 0.377", "O 0.403 1.918 -1.604", "O 1.881 3.458 1.729", "O 3.099 1.863 -1.292", "O -2.966 -0.645 -1.322", "H 2.314 -2.798 -2.627", "H -1.683 -1.667 -1.361", "H 0.433 0.474 -2.469", "H 0.121 -1.562 2.181", "H 2.905 1.135 0.204", "H -1.159 -3.398 2.179", "H -2.780 -1.710 3.763", "H -2.666 -0.237 1.838", "H -3.998 -2.242 1.749", "H -2.627 0.268 -1.117", "H 0.499 3.426 0.854", "H 2.555 4.017 1.310", "H 2.217 2.541 1.631", "H 3.451 1.252 -1.957", "H 2.134 1.948 -1.502", "H -1.178 -2.561 0.751", "H -3.362 -0.573 -2.203"]}, "run_times": ["search by a learned potential (OrbMol-v2) plus a model of solvation (35 atoms): 960 s on 32 vCPUs (AMD EPYC).", "convergence of saddles, with the descents to their ends, by B3LYP-D4 in C-PCM water, in PySCF, 6 runs (35 atoms): 912 to 2,186 s each on 16 vCPUs (AMD EPYC, Intel Xeon).", "relaxation of the lowest candidates by B3LYP-D4 in C-PCM water, in PySCF, 3 runs (35 atoms): 1,034 to 1,175 s each on 16 vCPUs (AMD EPYC, Intel Xeon).", "vibrations by B3LYP-D4 in C-PCM water, in PySCF, 10 runs (35 atoms): 848 to 1,290 s each on 32 vCPUs (AMD EPYC, Intel Xeon).", "def2-TZVPD single points in PySCF, in four functionals in SMD water, and in ωB97M-V also in C-PCM and a vacuum, 9 runs (35 atoms): 634 to 1,298 s each on 16 vCPUs (AMD EPYC, Intel Xeon).", "search by a learned potential (OrbMol-v2) plus a model of solvation, 3 runs (16 to 20 atoms): 240 to 461 s each on 16 vCPUs (AMD EPYC).", "relaxation of the lowest candidates by B3LYP-D4 in C-PCM water, in PySCF, 2 runs (19 to 20 atoms): 333 to 346 s each on 8 vCPUs (AMD EPYC).", "vibrations by B3LYP-D4 in C-PCM water, in PySCF, 3 runs (16 to 20 atoms): 207 to 577 s each on 16 vCPUs (AMD EPYC).", "relaxation of the lowest candidates by B3LYP-D4 in C-PCM water, in PySCF, 3 runs (7 to 16 atoms): 19 to 199 s each on 4 vCPUs (AMD EPYC).", "search by a learned potential (OrbMol-v2) plus a model of solvation, 2 runs (7 to 8 atoms): 22 to 161 s each on 4 vCPUs (AMD EPYC).", "vibrations by B3LYP-D4 in C-PCM water, in PySCF, 2 runs (7 to 8 atoms): 32 to 79 s each on 4 vCPUs (AMD EPYC).", "def2-TZVPD single points in PySCF, in four functionals in SMD water, and in ωB97M-V also in C-PCM and a vacuum, 5 runs (7 to 20 atoms): 45 to 816 s each on 4 vCPUs (AMD EPYC)."]}